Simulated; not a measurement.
{"formula": "Y3O4Br", "space_group": "Cmcm", "property": "electric field gradients and quadrupole couplings", "method": {"name": "r²SCAN", "program": "dft", "known_error": "In our tests on 74 crystals, 83 quadrupole couplings of various elements lay typically 10% from the measured ones, and within 25% four times in five, though small ones can be far off."}, "notes": ["The gradients are for atoms at rest. Vzz is the tensor's principal value of largest size. A coupling is the size of eQVzz/h, for the isotope's tabulated quadrupole moment Q (Stone, IAEA, INDC(NDS)-0833, 2021). A site's number counts its element's sites in the structure's order.", "The remaining notes are on the crystal's structure and ground state.", "The gap in r²SCAN is typically 20 to 30% too narrow, by our tests."], "structure": {"cell": {"a": 4.064, "b": 11.721, "c": 11.616}, "sites": [["Y", "4c", 0, 0.3819, 0.25], ["Y", "8f", 0, 0.3141, 0.603], ["O", "4c", 0, 0.5666, 0.25], ["O", "4c", 0, 0.809, 0.25], ["O", "8f", 0, 0.27, 0.0896], ["Br", "4a", 0, 0, 0]], "relaxed_in": "r²SCAN", "starting_structure": "a calculated one from the Materials Project"}, "values": {"sites": {"Y1": {"Vzz_1e21_V_per_m2": 11.2, "asymmetry": 0.47}, "Y2": {"Vzz_1e21_V_per_m2": -12.3, "asymmetry": 0.74}, "O1": {"Vzz_1e21_V_per_m2": -1.59, "asymmetry": 0.3, "isotope": "17O", "quadrupole_coupling_size_MHz": 0.986, "highest_NQR_line_MHz": 0.291}, "O2": {"Vzz_1e21_V_per_m2": -0.62, "asymmetry": 0.01, "isotope": "17O", "quadrupole_coupling_size_MHz": 0.381, "highest_NQR_line_MHz": 0.114}, "O3": {"Vzz_1e21_V_per_m2": 0.72, "asymmetry": 0.52, "isotope": "17O", "quadrupole_coupling_size_MHz": 0.447, "highest_NQR_line_MHz": 0.128}, "Br": {"Vzz_1e21_V_per_m2": -8.22, "asymmetry": 0.59, "Vzz_axis": "at 85° to its shortest bond (to Y)", "isotope": "79Br", "quadrupole_coupling_size_MHz": 61.3, "highest_NQR_line_MHz": 32.4}}}, "ground_state": {"method": "r²SCAN", "program": "dft", "energy_above_hull_meV_per_atom": 0, "magnetic_order": "none"}, "notes_on_the_results": {"notes": ["By Löwdin's projections, Br's p orbital along the axis of Vzz holds 1.86 electrons, and the two across it 1.80 each on average. These counts move charge from anions to cations, so they compare only between sites with like neighbours, and to about 0.03 electron. In our tests an imbalance of under 0.2 electron followed the gradient poorly."]}, "run_times": {"this_property": ["r²SCAN single point with electric field gradients (16 atoms, 180 k-points): 13 s on 4 vCPUs (AMD EPYC).", "r²SCAN single point (16 atoms, 180 k-points): 24 s on 4 vCPUs (AMD EPYC).", "Together these used 2.5 vCPU-minutes."]}}